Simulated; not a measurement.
{"formula": "Sn3N4", "space_group": "Fd-3m", "property": "the elastic constants, and the bulk, shear and Young's moduli, in HSE06+D3", "method": {"name": "small strains in HSE06, starting from the crystal as relaxed in HSE06+D3", "program": "dft", "run_in": "HSE06+D3", "as_run": ["The DFT code strained the relaxed crystal in HSE06+D3. Its stresses are corrected for a coarse k-mesh by runs of r²SCAN+rVV10."], "in_general": "The crystal is relaxed in HSE06, with D3 dispersion if its ground state is in HSE06+D3 or has layers, chains or molecules, and strained slightly along each independent direction, in its magnetic order. Each cell's atoms are relaxed on a coarse k-mesh, and r²SCAN's change of stress on a fine one corrects for that, except in magnetic, correlated or nearly gapless insulators. The moduli are Hill's means at 0 K. The DFT code relaxes the crystal and each strained cell's atoms, and gives the stresses. Our own scripts combine them and fit the constants."}, "notes": ["The DFT code strained the relaxed crystal in HSE06+D3. Its stresses are corrected for a coarse k-mesh by runs of r²SCAN+rVV10."], "values": {"bulk_modulus_in_HSE06+D3_in_GPa": 210, "shear_modulus_in_HSE06+D3_in_GPa": 114, "Young's_modulus_in_HSE06+D3_in_GPa": 289}, "structure": {"origin_choice": 2, "cell": {"a": 8.93}, "sites": [["Sn", "8a", 0.125, 0.125, 0.125], ["Sn", "16d", 0.5, 0.5, 0.5], ["N", "32e", 0.2587, 0.2587, 0.2587]], "relaxed_in": "HSE06+D3", "starting_structure": "a calculated one from the Materials Project"}, "notes_on_the_results": {"notes": ["Elastic constants in GPa (atoms relaxed under strains of about 1%): C₁₁ = 310, C₁₂ = 159, C₄₄ = 150.", "A polycrystal, by Hill's mean: bulk modulus 210 GPa, shear modulus 114 GPa, Young's modulus 289 GPa, Poisson's ratio 0.27.", "Held at HSE06+D3's lattice and not its own, and with its atoms relaxed, r²SCAN+rVV10 gives a bulk modulus of 220 GPa and a shear modulus of 110 GPa."]}, "run_times": {"this_calculation": ["r²SCAN+rVV10 relaxation in a fixed cell for the elastic constants (14 atoms, 5×5×5 k-mesh, 1 step): 4 s on 4 vCPUs (AMD EPYC).", "r²SCAN+rVV10 relaxation in a fixed cell for the elastic constants, 2 runs (14 atoms, 5×5×5 k-mesh, 3 steps): 9 to 18 s each on 16 vCPUs (Intel Xeon).", "HSE06+D3 relaxation in a fixed cell for the elastic constants, 2 runs (14 atoms, 3×3×3 k-mesh): 10 s (2 steps) and 11 s (3 steps) on 16 vCPUs (AMD EPYC).", "r²SCAN+rVV10 single point for the elastic constants, 4 runs (14 atoms): from 4 s (3×3×3 k-mesh) to 7 s (5×5×5 k-mesh) on 4 vCPUs (AMD EPYC), summing to 23 s.", "Together these used 15 vCPU-minutes."]}}